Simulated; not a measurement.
{"formula": "Ba7Nb3O15", "space_group": "P1", "property": "dielectric response", "method": {"name": "r²SCAN finite displacements for the vibrations and the Born charges, by forces and Berry phases, and HSE06 perturbation theory for the electronic permittivity, at 0 K, in its magnetic order", "program": "dft", "known_error": "In our tests of this method on magnetic insulators in which HSE06 gave a value, most of them with a U, the electronic permittivity was typically 5% from the measured one (12 crystals, whose mean errors reached 10%), and the static one typically 7% (15, many measured at room temperature, whose mean errors reached 21%)."}, "notes": ["Perturbation theory here doesn't take r²SCAN with spin, so the electronic permittivity is HSE06's, on the same structure.", "The indices and the reflectance, at normal incidence, hold well below the gap and above the vibrations, and the polarisability is by Clausius and Mossotti's relation. A single permittivity is a mean over directions, and the single index and the reflectance follow from the mean electronic permittivity. The principal indices are listed lowest first, and the birefringence is their spread.", "Tensors have x along a and y in the plane of a and b, and a Born tensor is that of the atom at its site's listed position, with a row for each direction of the field. An element's sites are numbered in the structure's order.", "The listed frequencies are harmonic, at Γ and transverse, with each degenerate set given once. Stability away from Γ wasn't calculated.", "The static permittivity is for a cell that keeps its shape, so it leaves out any part from a piezoelectric strain.", "The remaining notes are on the crystal's structure and ground state.", "Where the moments lie on non-metals, the gap in r²SCAN can be far narrower than a hybrid functional's.", "r²SCAN can choose the wrong magnetic order, or give one to a crystal that really has none."], "caution": "Some of these results are doubtful; see the notes after them.", "values": {"static_permittivity": 22.9, "electronic_permittivity": 3.96, "ionic_permittivity": 18.9, "refractive_index": 1.99, "principal_refractive_indices": [1.956, 1.966, 2.043], "birefringence": 0.088, "reflectance_below_the_gap": 0.109, "electronic_polarisability_Å3_per_formula_unit": 49.4, "static_permittivity_tensor": [[21.0, 0.7, -0.7], [0.7, 24.8, 0.2], [-0.7, 0.2, 22.9]], "electronic_permittivity_tensor": [[4.07, -0.11, -0.11], [-0.11, 3.92, 0.05], [-0.11, 0.05, 3.87]], "born_charges_e": [{"site": "Ba1", "mean": 3.22, "tensor": [[3.29, -0.1, 0.11], [-0.09, 3.15, -0.14], [0.01, 0.03, 3.21]]}, {"site": "Ba2", "mean": 2.71, "tensor": [[2.87, -0.05, 0.06], [-0.01, 2.63, 0.03], [-0.2, 0.11, 2.64]]}, {"site": "Ba3", "mean": 2.72, "tensor": [[2.97, 0.1, -0.2], [-0.29, 2.59, 0.18], [-0.01, 0.04, 2.62]]}, {"site": "Ba4", "mean": 2.73, "tensor": [[2.83, 0.29, -0.01], [0.1, 2.6, 0.06], [-0.1, -0.25, 2.75]]}, {"site": "Ba5", "mean": 3.14, "tensor": [[3.32, -0.28, -0.17], [-0.06, 3.13, -0.12], [0, 0.1, 2.96]]}, {"site": "Ba6", "mean": 2.56, "tensor": [[2.6, -0.02, 0.03], [0.21, 2.49, -0.06], [-0.03, -0.03, 2.58]]}, {"site": "Ba7", "mean": 2.64, "tensor": [[2.81, -0.16, -0.08], [-0.09, 2.73, 0.12], [0.09, 0.1, 2.38]]}, {"site": "Ba8", "mean": 2.67, "tensor": [[2.82, -0.07, 0.14], [-0.08, 2.79, 0.1], [0.1, 0.09, 2.4]]}, {"site": "Ba9", "mean": 2.6, "tensor": [[2.66, 0.22, -0.02], [0.21, 2.51, -0.01], [-0.01, -0.01, 2.64]]}, {"site": "Ba10", "mean": 3.14, "tensor": [[3.34, -0.26, -0.14], [-0.06, 3.14, -0.13], [0.03, 0.1, 2.93]]}, {"site": "Ba11", "mean": 2.72, "tensor": [[2.79, 0.29, 0], [0.11, 2.6, 0.1], [-0.1, -0.19, 2.78]]}, {"site": "Ba12", "mean": 2.77, "tensor": [[3.0, -0.13, -0.1], [-0.28, 2.63, 0.19], [0.01, 0.05, 2.68]]}, {"site": "Ba13", "mean": 3.21, "tensor": [[3.29, -0.07, 0.11], [-0.1, 3.16, -0.15], [-0.01, 0.03, 3.18]]}, {"site": "Ba14", "mean": 2.74, "tensor": [[2.89, -0.11, -0.2], [0, 2.66, -0.02], [-0.2, 0.06, 2.69]]}, {"site": "Nb1", "mean": 5.67, "tensor": [[5.85, 0.19, -0.1], [0, 5.2, -0.13], [0.06, -0.21, 5.97]]}, {"site": "Nb2", "mean": 4.53, "tensor": [[3.76, 0.89, 0.4], [0.78, 4.77, -0.92], [0.39, -1.0, 5.06]]}, {"site": "Nb3", "mean": 5.61, "tensor": [[4.71, 0.1, 0.06], [0.09, 6.04, 0.07], [0.05, 0.09, 6.07]]}, {"site": "Nb4", "mean": 4.56, "tensor": [[3.85, 0.92, 0.44], [0.76, 4.81, -0.89], [0.38, -0.96, 5.03]]}, {"site": "Nb5", "mean": 5.67, "tensor": [[5.8, 0.3, -0.1], [0.16, 5.19, -0.11], [0.08, -0.22, 6.01]]}, {"site": "Nb6", "mean": 5.37, "tensor": [[4.87, 0.04, -0.22], [-0.01, 5.8, 0.22], [-0.12, 0.03, 5.44]]}, {"site": "O1", "mean": -2.5, "tensor": [[-2.12, -0.01, -0.2], [-0.08, -2.17, -0.54], [-0.28, -0.46, -3.2]]}, {"site": "O2", "mean": -2.64, "tensor": [[-1.98, -0.05, 0.11], [-0.02, -2.73, 0.7], [0.06, 0.79, -3.21]]}, {"site": "O3", "mean": -1.76, "tensor": [[-2.23, -0.19, -0.24], [-0.51, -1.42, 0.19], [-0.36, 0.1, -1.61]]}, {"site": "O4", "mean": -2.23, "tensor": [[-4.13, -0.01, -0.02], [0, -1.31, -0.06], [-0.02, -0.04, -1.26]]}, {"site": "O5", "mean": -2.62, "tensor": [[-1.82, 0, 0.28], [0, -2.41, 0.83], [0.1, 0.8, -3.63]]}, {"site": "O6", "mean": -2.32, "tensor": [[-1.31, 0.46, 0.24], [0.31, -3.34, -0.75], [0.11, -0.74, -2.31]]}, {"site": "O7", "mean": -2.52, "tensor": [[-1.66, 0.16, 0.08], [0.22, -3.58, -0.96], [0.08, -0.94, -2.31]]}, {"site": "O8", "mean": -2.39, "tensor": [[-4.07, -0.4, 0.13], [-0.13, -1.45, 0.25], [0.24, 0.22, -1.65]]}, {"site": "O9", "mean": -2.32, "tensor": [[-1.41, 0.01, -0.18], [-0.03, -2.16, 1.26], [-0.13, 1.3, -3.39]]}, {"site": "O10", "mean": -2.59, "tensor": [[-3.98, 0.26, 0.17], [0.08, -1.94, -0.05], [0.06, -0.1, -1.85]]}, {"site": "O11", "mean": -1.64, "tensor": [[-1.23, -0.64, -0.31], [-0.15, -1.85, -0.33], [-0.09, -0.2, -1.84]]}, {"site": "O12", "mean": -2.47, "tensor": [[-1.49, -0.15, 0.09], [-0.17, -2.26, 1.07], [0.13, 0.98, -3.67]]}, {"site": "O13", "mean": -2.47, "tensor": [[-1.5, 0, -0.24], [0.07, -2.27, 1.03], [-0.32, 0.98, -3.65]]}, {"site": "O14", "mean": -1.6, "tensor": [[-1.19, -0.63, -0.36], [-0.13, -1.84, -0.3], [-0.13, -0.16, -1.79]]}, {"site": "O15", "mean": -2.58, "tensor": [[-4.02, 0.19, 0.17], [0, -1.91, -0.09], [0.02, -0.12, -1.83]]}, {"site": "O16", "mean": -2.32, "tensor": [[-1.42, -0.03, -0.14], [-0.05, -2.18, 1.27], [-0.13, 1.31, -3.35]]}, {"site": "O17", "mean": -2.52, "tensor": [[-1.68, -0.24, -0.09], [-0.34, -3.56, -0.94], [-0.17, -0.93, -2.32]]}, {"site": "O18", "mean": -2.38, "tensor": [[-4.02, -0.38, 0.19], [-0.12, -1.47, 0.22], [0.31, 0.2, -1.65]]}, {"site": "O19", "mean": -2.11, "tensor": [[-3.68, -0.02, 0.04], [-0.01, -1.33, -0.07], [0.03, -0.04, -1.32]]}, {"site": "O20", "mean": -2.31, "tensor": [[-1.3, 0.49, 0.24], [0.37, -3.36, -0.76], [0.12, -0.73, -2.27]]}, {"site": "O21", "mean": -2.62, "tensor": [[-1.82, -0.01, 0.24], [-0.03, -2.39, 0.82], [0.08, 0.8, -3.66]]}, {"site": "O22", "mean": -1.75, "tensor": [[-2.22, -0.24, -0.27], [-0.51, -1.41, 0.15], [-0.39, 0.08, -1.64]]}, {"site": "O23", "mean": -2.64, "tensor": [[-1.98, -0.06, 0.15], [-0.02, -2.71, 0.7], [0.08, 0.81, -3.23]]}, {"site": "O24", "mean": -2.51, "tensor": [[-2.19, 0.19, 0.39], [0.18, -2.18, -0.54], [0.36, -0.46, -3.16]]}, {"site": "O25", "mean": -2.5, "tensor": [[-2.11, 0.29, -0.1], [0.36, -3.35, 0.47], [-0.1, 0.44, -2.04]]}, {"site": "O26", "mean": -2.43, "tensor": [[-1.61, -0.07, 0.08], [0.03, -3.44, -1.2], [0.16, -1.14, -2.24]]}, {"site": "O27", "mean": -2.64, "tensor": [[-4.14, -0.29, -0.3], [-0.2, -1.89, 0.02], [-0.26, 0.01, -1.89]]}, {"site": "O28", "mean": -2.65, "tensor": [[-4.23, -0.21, -0.29], [-0.09, -1.9, -0.01], [-0.22, -0.02, -1.81]]}, {"site": "O29", "mean": -2.44, "tensor": [[-1.64, -0.14, 0], [0.01, -3.44, -1.2], [0.09, -1.14, -2.23]]}, {"site": "O30", "mean": -2.51, "tensor": [[-2.15, -0.38, 0.12], [-0.4, -3.36, 0.45], [0.13, 0.42, -2.02]]}], "infrared_active_frequencies_cm-1": [38, 41, 42, 48, 50, 53, 54, 56, 60, 62, 64, 67, 67, 70, 74, 74, 76, 78, 78, 84, 87, 89, 91, 93, 95, 96, 97, 99, 100, 101, 103, 105, 106, 109, 110, 115, 116, 116, 120, 121, 122, 124, 125, 131, 132, 134, 136, 139, 141, 144, 144, 147, 149, 149, 151, 152, 159, 161, 165, 167, 170, 173, 175, 179, 181, 185, 186, 191, 194, 207, 209, 211, 216, 219, 223, 225, 228, 239, 241, 247, 253, 254, 257, 264, 274, 277, 281, 285, 297, 299, 302, 306, 309, 311, 315, 321, 323, 330, 335, 342, 346, 347, 354, 356, 360, 363, 365, 374, 380, 390, 399, 405, 406, 408, 412, 415, 424, 427, 436, 482, 491, 493, 494, 499, 507, 512, 521, 521, 529, 533, 550, 551, 584, 591, 627, 628, 639, 667, 668, 686, 695, 705, 768, 771, 776, 784, 789], "permittivity_that_each_adds": [0.82, 0.07, 0.68, 0.1, 0.36, 0.0, 0.17, 0.5, 0.09, 0.04, 0.01, 0.07, 0.45, 0.03, 0.35, 0.63, 0.03, 1.15, 0.14, 0.32, 0.29, 0.05, 0.26, 0.06, 0.01, 0.03, 0.06, 0.03, 0.05, 0.1, 0.23, 0.02, 0.01, 0.17, 0.12, 0.23, 0.17, 0.07, 0.08, 0.63, 0.23, 0.26, 0.85, 0.08, 1.15, 0.15, 0.37, 0.02, 0.01, 0.21, 0.21, 0.2, 0.04, 0.28, 0.61, 0.09, 0.01, 0.26, 0.2, 0.03, 0.02, 0.06, 0.05, 0.02, 0.04, 0.38, 0.0, 0.01, 0.01, 0.01, 0.02, 0.02, 0.07, 0.06, 0.02, 0.0, 0.0, 0.09, 0.06, 0.02, 0.09, 0.06, 0.07, 0.1, 0.41, 0.09, 0.0, 0.04, 0.24, 0.33, 0.07, 0.03, 0.03, 0.13, 0.27, 0.0, 0.08, 0.1, 0.01, 0.09, 0.05, 0.0, 0.03, 0.01, 0.03, 0.01, 0.02, 0.01, 0.04, 0.0, 0.01, 0.01, 0.01, 0.01, 0.0, 0.0, 0.01, 0.0, 0.0, 0.14, 0.0, 0.18, 0.12, 0.01, 0.04, 0.0, 0.12, 0.23, 0.08, 0.0, 0.1, 0.1, 0.11, 0.08, 0.0, 0.12, 0.02, 0.0, 0.06, 0.02, 0.0, 0.0, 0.0, 0.0, 0.01, 0.0, 0.02], "other_optical_frequencies_cm-1": [], "highest_polar_longitudinal_frequency_cm-1": 800}, "structure": {"cell": {"a": 8.987, "b": 10.663, "c": 10.738, "alpha": 79.07, "beta": 63.9, "gamma": 64.6}, "sites": [["Ba", "1a", 0, 0, 0], ["Ba", "1a", -0.0061, 0.9224, 0.6448], ["Ba", "1a", 0.0995, 0.124, 0.2633], ["Ba", "1a", 0.1675, 0.3265, 0.835], ["Ba", "1a", 0.1804, 0.474, 0.1773], ["Ba", "1a", 0.3098, 0.5252, 0.4304], ["Ba", "1a", 0.4077, 0.7284, 0.0633], ["Ba", "1a", 0.4175, 0.9207, 0.6449], ["Ba", "1a", 0.515, 0.1332, 0.2737], ["Ba", "1a", 0.6437, 0.1739, 0.5265], ["Ba", "1a", 0.6579, 0.3199, 0.8681], ["Ba", "1a", 0.7372, 0.5119, 0.4432], ["Ba", "1a", 0.822, 0.6483, 0.7046], ["Ba", "1a", 0.8401, 0.7231, 0.054], ["Nb", "1a", 0.0919, 0.2233, 0.5716], ["Nb", "1a", 0.3157, 0.6141, 0.7525], ["Nb", "1a", 0.4338, 0.8236, 0.3511], ["Nb", "1a", 0.5085, 0.0332, 0.9501], ["Nb", "1a", 0.7314, 0.4246, 0.1328], ["Nb", "1a", 0.9431, 0.8243, 0.3522], ["O", "1a", 0.0545, 0.7586, 0.1591], ["O", "1a", 0.0704, 0.0913, 0.7311], ["O", "1a", 0.1409, 0.5768, 0.7048], ["O", "1a", 0.1515, 0.8246, 0.3567], ["O", "1a", 0.1614, 0.2972, 0.3822], ["O", "1a", 0.1377, 0.7887, 0.8294], ["O", "1a", 0.2693, 0.0048, 0.4432], ["O", "1a", 0.2915, 0.0185, 0.9771], ["O", "1a", 0.293, 0.5013, 0.9078], ["O", "1a", 0.3316, 0.1895, 0.5641], ["O", "1a", 0.3813, 0.2019, 0.0794], ["O", "1a", 0.3588, 0.7329, 0.5355], ["O", "1a", 0.4529, 0.9158, 0.1682], ["O", "1a", 0.4394, 0.4448, 0.6252], ["O", "1a", 0.4964, 0.4508, 0.1368], ["O", "1a", 0.5329, 0.1472, 0.7958], ["O", "1a", 0.5395, 0.6443, 0.2601], ["O", "1a", 0.536, 0.6278, 0.7181], ["O", "1a", 0.6429, 0.8229, 0.3479], ["O", "1a", 0.6884, 0.8589, 0.8747], ["O", "1a", 0.6594, 0.3518, 0.3224], ["O", "1a", 0.6792, 0.0709, 1.0033], ["O", "1a", 0.7525, 0.5566, 0.9732], ["O", "1a", 0.7711, 0.8898, 0.5436], ["O", "1a", 0.8507, 0.0158, 0.2854], ["O", "1a", 0.879, 0.2661, 0.0233], ["O", "1a", 0.9118, 0.4613, 0.1614], ["O", "1a", 0.9026, 0.1962, 0.5471], ["O", "1a", 0.9502, 0.3817, 0.6817], ["O", "1a", 0.9706, 0.6329, 0.4172]], "relaxed_in": "r²SCAN", "starting_structure": "a guess, made by putting other elements into another crystal's structure, and relaxing or resizing it with learned potentials"}, "ground_state": {"method": "r²SCAN", "program": "dft", "energy_above_hull_meV_per_atom": 24, "magnetic_order": "ferromagnetic", "kind_of_order_is_decided_in_this_method": false}, "notes_on_the_results": {"notes": ["Of the 18.9 that the ions add to the mean permittivity, 1.15 comes from the vibration at 78 cm⁻¹ (kinetic energy 77% Ba and 17% O). The lowest vibration that adds 0.1 or more is at 38 cm⁻¹ (76% Ba, 12% Nb and 12% O), and adds 0.82. The polar vibrations' mean frequency, weighted by what each adds and taken over inverse squares, is 86 cm⁻¹.", "The lowest optical vibration's kinetic energy is 76% Ba, 12% Nb and 12% O, and the highest one's 95% O.", "Where the gap without exact exchange is narrow or closed, as it is here, HSE06's electronic permittivity can be far off.", "For comparison, the crystal was relaxed again and calculated wholly in PBEsol. Its volume there is 2.6% smaller. Its gap on the k-mesh is then 0.38 eV. That gives a mean electronic permittivity of 5.31 and a static one of 25.1, with the lowest vibration at 36 cm⁻¹. That relaxation, and any run in PBEsol with phonons or Berry phases, count in this record's times, but not in its values.", "The remaining notes are on the crystal's structure and ground state.", "The magnetic order is undecided, since the lowest states are too close to rank with confidence."]}, "run_times": {"this_property": ["r²SCAN finite-difference Γ-point phonons with their ground state (50 atoms, 36 k-points, spin-polarised): 2.8 h on 16 vCPUs (AMD EPYC).", "r²SCAN single point with Berry-phase polarisation, 301 runs (50 atoms, 80 k-points, spin-polarised): 81 s to 11 min each on 16 vCPUs, summing to 16 h.", "HSE06 single point (50 atoms, 12 k-points, spin-polarised): 1.9 min on 16 vCPUs (AMD EPYC).", "HSE06 DFPT permittivity and Born charges with their ground state (50 atoms, 12 k-points, further k-points of its own for the field's response, spin-polarised): 22 min on 32 vCPUs (AMD EPYC).", "PBEsol single point, 3 runs (50 atoms, spin-polarised): from 24 s (3×3×3 k-mesh) to 3.1 min (96 k-points) on 16 vCPUs, summing to 5.4 min.", "PBEsol relaxation (50 atoms, 36 k-points, spin-polarised, 9 steps): 3.4 min on 16 vCPUs (Intel Xeon).", "PBEsol single point with band energies, 3 runs (50 atoms, 72 k-points, spin-polarised): from 2.7 min (bands at 133 k-points) to 6.3 min (bands at 17 k-points) on 16 vCPUs, summing to 12 min.", "PBEsol DFPT Γ-point phonons, permittivity and Born charges with their ground state (50 atoms, 72 k-points, further k-points of its own for the field's response, spin-polarised): 4.6 h on 16 vCPUs (Intel Xeon).", "Together these used 386 vCPU-hours."]}}